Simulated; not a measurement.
{"formula": "TlFeF3", "space_group": "Cmmm", "property": "electronic permittivity and Born charges", "method": {"name": "HSE06 perturbation theory, with the ions held, on the structure from r²SCAN+U (U = 2.5 eV on Fe), in its magnetic order", "program": "dft", "known_error": "In our tests of HSE06 on 15 magnetic insulators, beside four in which it gave no value or didn't finish, the electronic permittivity was typically 6% from the measured one, and no crystal's mean error was much over 10%, except in two compounds of Eu, whose values were 20 and 51% too high."}, "notes": ["The indices and the reflectance, at normal incidence, hold well below the gap and above the vibrations, and the polarisability is by Clausius and Mossotti's relation. A single permittivity is a mean over directions, and the single index and the reflectance follow from the mean electronic permittivity. The principal indices are listed lowest first, and the birefringence is their spread.", "Tensors have x along a and y in the plane of a and b, and a Born tensor is that of the atom at its site's listed position, with a row for each direction of the field. An element's sites are numbered in the structure's order.", "The structure's stability wasn't tested in HSE06.", "The values leave out spin–orbit coupling.", "The remaining notes are on the crystal's structure and ground state.", "In our tests on five chlorides and bromides, the gap in r²SCAN with a U was up to 1.5 eV too narrow. We have tested no fluoride, whose gap may be several eV too narrow.", "With spin–orbit coupling a gap in r²SCAN+U is usually too narrow, so it needn't be nearer the real one than the gap without.", "r²SCAN+U can choose the wrong magnetic order, or give one to a crystal that really has none.", "With a U, an order of the d orbitals can distort a crystal far more than it really does."], "values": {"electronic_permittivity": 3.13, "refractive_index": 1.77, "principal_refractive_indices": [1.761, 1.764, 1.782], "birefringence": 0.022, "reflectance_below_the_gap": 0.077, "electronic_polarisability_Å3_per_formula_unit": 7.24, "electronic_permittivity_tensor": [[3.18, 0, 0], [0, 3.1, 0], [0, 0, 3.11]], "born_charges_e": [{"site": "Tl", "mean": 1.84, "tensor": [[1.94, 0, 0], [0, 1.78, 0], [0, 0, 1.8]]}, {"site": "Fe", "mean": 2.44, "tensor": [[2.47, 0, 0], [0, 2.5, 0], [0, 0, 2.36]]}, {"site": "F1", "mean": -1.44, "tensor": [[-1.38, 0, 0], [0, -1.34, 0], [0, 0, -1.61]]}, {"site": "F2", "mean": -1.42, "tensor": [[-1.51, 0.22, 0], [0.17, -1.47, 0], [0, 0, -1.27]]}]}, "structure": {"cell": {"a": 5.764, "b": 5.97, "c": 4.247}, "sites": [["Tl", "2a", 0, 0, 0], ["Fe", "2c", 0.5, 0, 0.5], ["F", "2b", 0.5, 0, 0], ["F", "4f", 0.25, 0.25, 0.5]], "relaxed_in": "r²SCAN+U (U = 2.5 eV on Fe)", "starting_structure": "a calculated one from the Materials Cloud three-dimensional crystals database, as copied in the data set Massive Atomic Diversity"}, "ground_state": {"method": "r²SCAN+U", "program": "dft", "energy_above_hull_meV_per_atom": 0, "magnetic_order": "antiferromagnetic"}, "notes_on_the_results": {"notes": ["The remaining notes are on the crystal's structure and ground state.", "The crystal's relaxation began in space group Pm-3m with 5 atoms in the primitive cell, and didn't keep that symmetry."]}, "run_times": {"this_property": ["HSE06 single point (10 atoms, 3×3×3 k-mesh, spin-polarised): 43 s on 16 vCPUs (AMD EPYC).", "HSE06 DFPT permittivity and Born charges with their ground state (10 atoms, 3×3×3 k-mesh, further k-points of its own for the field's response, spin-polarised): 2.5 min on 16 vCPUs (AMD EPYC).", "Together these used 51 vCPU-minutes."]}}